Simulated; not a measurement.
{"formula": "KLiPuBr5", "space_group": "C2/c", "property": "magnetic ordering temperature, exchange couplings and magnons", "method": {"name": "r²SCAN+U (U = 1 eV on Pu) fit to collinear orders' energies, with a classical Monte Carlo", "program": "The DFT code and UppASD 6.0.2", "known_error": "Our tests had too few crystals with such spins to give its error."}, "notes": ["These values belong to the calculated collinear order, which may well not be the real one, and another order would have others.", "The couplings are from the energies of collinear orders, with the relaxed crystal held. 14 runs were made, in cells of up to 32 atoms. The k-meshes have 8 to 27 points.", "The Curie–Weiss temperature is much rougher than an ordering temperature, and can have the wrong sign where couplings compete.", "With the same couplings, quantum spins S would have mean-field and Curie–Weiss temperatures (S + 1)/S times as large as these classical ones.", "With a U the couplings and magnons may still be too strong. Classical spins order too low, which can hide that in the temperature.", "The remaining notes are on the crystal's structure and ground state.", "With spin–orbit coupling a gap in r²SCAN+U is usually too narrow, so it needn't be nearer the real one than the gap without.", "r²SCAN+U can choose the wrong magnetic order, or give one to a crystal that really has none."], "caution": "The crystal's structure or ground state is in some doubt; see the notes after the results.", "structure": {"cell": {"a": 9.257, "b": 12.662, "c": 10.548, "beta": 112.93}, "sites": [["K", "4e", 0, 0.3605, 0.25], ["Li", "4e", 0, 0.6906, 0.25], ["Pu", "4a", 0, 0, 0], ["Br", "4e", 0, 0.0974, 0.25], ["Br", "8f", 0.1261, 0.1996, 0.6228], ["Br", "8f", 0.1837, 0.4314, 0.9386]], "relaxed_in": "r²SCAN+U (U = 1 eV on Pu)", "starting_structure": "a calculated one from the Alexandria database"}, "values": {"curie_temperature_K": null}, "ground_state": {"method": "r²SCAN+U", "program": "dft", "energy_above_hull_meV_per_atom": 32, "magnetic_order": "ferromagnetic", "kind_of_order_is_decided_in_this_method": false}, "notes_on_the_results": {"notes": ["Because of the f moments of Pu, none of the figures below is given as a value.", "They are fitted to E = −Σ J e·e over pairs of unit vectors, so a positive J favours parallel spins. There are 6 couplings, out to 9.3 Å, which take in those of longer bonds. Of the couplings, 3 are too small to tell from none, and taken as none. The fit misses the energies by 0.01 meV per spin, where those energies span 1.9 meV per spin. The spins are Pu 5.0 μB, by the orders' net moments. Spin–orbit coupling is left out, and the functional describes the f moments of Pu badly, so what follows may be far from the truth.", "The chief couplings in meV, each with the first atom's number of such neighbours: Pu–Pu +0.89 (2 at 5.27 Å), +0.02 (2 at 7.84 Å), +0.01 (2 at 8.69 Å).", "All of one atom's couplings add up to: Pu +1.85 meV.", "In the model this order is stable against every small turn, so no spiral, canting or other order lies lower.", "In a classical Monte Carlo (UppASD) it orders at 1.7 K, against 7.1 K in mean field. The Curie–Weiss temperature is +7.1 K for these classical spins.", "Magnons, by UppASD's linear spin-wave theory without anisotropy: their band is 1.5 meV wide, and the stiffness D of ħω = Dq² is 1.1 meV Å², the geometric mean of three principal values that run from 0.25 to 10.0. That is an exchange stiffness A of 0.01 pJ/m.", "The remaining notes are on the crystal's structure and ground state.", "The ground state's moments on plutonium are the spins alone, without the orbital moments that spin–orbit coupling brings. The real moments on plutonium, and their order, may be quite different, or they may vanish.", "The magnetic order is undecided, since the lowest states are too close to rank with confidence."]}, "run_times": {"this_property": ["r²SCAN+U single point, 13 runs (spin-polarised): from 41 s to 2.2 min (both of those: 32 atoms, 12 k-points) on 16 vCPUs (Intel Xeon), summing to 17 min.", "r²SCAN+U single point (16 atoms, 3×3×3 k-mesh, spin-polarised): 96 s on 4 vCPUs (Intel Xeon).", "UppASD, classical Heisenberg Monte Carlo temperature scan with the model's ground state and spin waves (2 spins and 6 couplings per cell, supercells of some thousands of spins): 21 s on 16 vCPUs (AMD EPYC).", "Together these used 4.6 vCPU-hours."]}}